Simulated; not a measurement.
{"material": "amorphous Al₂Mg₂O₅ on Si", "family": "amorphous insulators on silicon, germanium and other cubic channels", "design": {"channel": "Si", "host": "Al", "guest": "Mg", "share": 0.5, "nitrogen": 0}, "what": "one periodic stack of amorphous Al₂Mg₂O₅ and Si(001), with two interfaces", "formula": "Al32Mg32O96Si88", "method": "A stack is periodic, with two abrupt interfaces on Si(001), and has no native oxide, interlayer, hydrogen or fixed charge. The insulator has just enough extra anions to take the electrons of the faces' cut bonds. The insulator was melted and quenched between the faces by the learned potential PET-MAD, with every mass set to 25 u, under restraints that keep the channel whole, its back bonds free of anions, the anions apart and the film unpolarised. Then r²SCAN relaxed it for up to about eight steps at one k-point, with the channel's inner planes held, and lined up the two sides by the potentials at their atoms. The insulator's edges are medians over 6 cells of the glass alone, which PET-MAD quenched and r²SCAN relaxed. They are from PBE0 with 1/ε∞ of exact exchange, in one snapshot of PET-MAD's zero-point and 300 K vibrations. The channel's edges are HSE06's at r²SCAN's lattice, with the valence edge raised as spin–orbit coupling raises r²SCAN's. The code is our DFT code, but for the channel's lattice and spin–orbit shift and the glass's ε∞, which are VASP's.", "check_against_measurements": {"summary": "This method failed its check, against internal photoemission from one group on 12 channels and photoemission from seven groups on silicon. Between channels, a change in the insulator's conduction edge over the channel's valence edge was 0.68 eV off (root mean square), where 0.5 was allowed and predicting no change gives 0.70. A change of insulator was 0.69 eV off for electrons, against 0.64, and 0.87 for holes, against 0.92. Without silica, both were about twice as far off as predicting no change. Against internal photoemission, the conduction edges of insulators other than silica lay 0.5 eV too low on silicon, on average, and 0.5 eV too high on germanium. Barriers for holes were 0.7 eV too high on average, and Al₂O₃'s and HfO₂'s on silicon 0.9 to 2.3 eV too high. Nine of the alloy channels weren't compared, SiGe among them. The channel's gap, which the barrier for electrons subtracts, is unchecked, as are the density, the permittivity and the bonds.", "properties": {}}, "caveats": ["The potential feels no long-range field, and it sets where the ions near the interface end up, and so the interface's dipole. Melting eight pairs again in r²SCAN moved their mean barriers by up to 0.7 eV, and the standard errors leave that out.", "A stack has a gap if r²SCAN gives it over 0.3 eV at its one k-point. The others are averaged in, and the mean is unsound if they are the majority.", "By our own rule, a cell is partly crystallised if its cations' strongest Bragg peak is over half a perfect crystal's. Glassy ones have 0.15 to 0.4 of it, and some lie between.", "The hybrid's gaps of these glasses can miss those of real films by about 2 eV either way. Silica's is 9.9 eV against a measured 8.9 (Afanas'ev and Stesmans, 2000)."], "against_photoemission": "This very pair wasn't compared. In the check's Al₂O₃ on Si, the insulator's conduction edge over the channel's valence edge is 1.37 eV below the median of 4 series of measurements (whose values span 0.6 eV), and the barrier for holes is 1.87 eV above the median of 6 series of measurements (whose values span 1.0 eV). In the check's Al₂Hf₂O₇ on Si, the insulator's conduction edge over the channel's valence edge is 0.76 eV below one group's measured value, and the barrier for holes is 1.77 eV above one group's measured value. In the check's AlLaO₃ on Si, the insulator's conduction edge over the channel's valence edge is within 0.1 eV of one group's measured value, and the barrier for holes is 0.36 eV above what follows from that group's gap of the insulator. In the check's MgO on Si, the insulator's conduction edge over the channel's valence edge is 0.80 eV below one group's measured value, and the barrier for holes is 0.31 eV above what follows from that group's gap of the insulator. This design may miss by another amount.", "this_stack": {"electron_barrier_ev": 2.291, "hole_barrier_ev": 3.183, "r2scan_gap_at_one_k_point_ev": 0.372}, "mean_of_all_stacks": {"electron_barrier_ev": 1.534, "hole_barrier_ev": 3.94, "percent_with_a_gap": 100.0}, "partly_crystallised": false, "strongest_bragg_peak_of_the_cations": 0.13, "mean_atom_of_the_channel_faces": {"bonds_to_insulator_anions": 1.875, "bonds_to_insulator_cations": 0.062, "bonds_along_the_face": 0.125, "share_with_under_four_bonds": 0.0}, "largest_force_left_ev_angstrom": 0.353, "quench_ps": 13.8, "structure_from_learned_potential": {"lattice_angstrom": [[10.88, 0.0, 0.0], [0.0, 10.88, 0.0], [0.0, 0.0, 32.099]], "sites_fractional": [["Si", 0.9951, 0.9879, 0.4219], ["Si", 0.2647, 0.2824, 0.4247], ["Si", 0.9563, 0.4727, 0.4296], ["Si", 0.2648, 0.7737, 0.4255], ["Si", 0.4763, 0.9826, 0.4233], ["Si", 0.7884, 0.3078, 0.4266], ["Si", 0.4881, 0.4869, 0.4245], ["Si", 0.7725, 0.7883, 0.4209], ["Si", 0.116, 0.386, 0.3844], ["Si", 0.3693, 0.1302, 0.3829], ["Si", 0.1283, 0.8753, 0.3787], ["Si", 0.3761, 0.6301, 0.3831], ["Si", 0.6294, 0.3788, 0.3818], ["Si", 0.8776, 0.1388, 0.3858], ["Si", 0.6226, 0.8844, 0.3794], ["Si", 0.8729, 0.6263, 0.384], ["Si", 0.0026, 0.2534, 0.3403], ["Si", 0.2507, 0.0042, 0.3385], ["Si", 0.0006, 0.747, 0.3394], ["Si", 0.2492, 0.504, 0.3407], ["Si", 0.5022, 0.2495, 0.3403], ["Si", 0.7539, 0.0109, 0.3403], ["Si", 0.502, 0.7503, 0.3392], ["Si", 0.7504, 0.5048, 0.3392], ["Si", 0.125, 0.125, 0.2966], ["Si", 0.375, 0.375, 0.2966], ["Si", 0.125, 0.625, 0.2966], ["Si", 0.375, 0.875, 0.2966], ["Si", 0.625, 0.125, 0.2966], ["Si", 0.875, 0.375, 0.2966], ["Si", 0.625, 0.625, 0.2966], ["Si", 0.875, 0.875, 0.2966], ["Si", 0.0, 0.0, 0.2542], ["Si", 0.25, 0.25, 0.2542], ["Si", 0.0, 0.5, 0.2542], ["Si", 0.25, 0.75, 0.2542], ["Si", 0.5, 0.0, 0.2542], ["Si", 0.75, 0.25, 0.2542], ["Si", 0.5, 0.5, 0.2542], ["Si", 0.75, 0.75, 0.2542], ["Si", 0.125, 0.375, 0.2118], ["Si", 0.375, 0.125, 0.2118], ["Si", 0.125, 0.875, 0.2118], ["Si", 0.375, 0.625, 0.2118], ["Si", 0.625, 0.375, 0.2118], ["Si", 0.875, 0.125, 0.2118], ["Si", 0.625, 0.875, 0.2118], ["Si", 0.875, 0.625, 0.2118], ["Si", 0.0, 0.25, 0.1695], ["Si", 0.25, 0.0, 0.1695], ["Si", 0.0, 0.75, 0.1695], ["Si", 0.25, 0.5, 0.1695], ["Si", 0.5, 0.25, 0.1695], ["Si", 0.75, 0.0, 0.1695], ["Si", 0.5, 0.75, 0.1695], ["Si", 0.75, 0.5, 0.1695], ["Si", 0.125, 0.125, 0.1271], ["Si", 0.375, 0.375, 0.1271], ["Si", 0.125, 0.625, 0.1271], ["Si", 0.375, 0.875, 0.1271], ["Si", 0.625, 0.125, 0.1271], ["Si", 0.875, 0.375, 0.1271], ["Si", 0.625, 0.625, 0.1271], ["Si", 0.875, 0.875, 0.1271], ["Si", 0.0057, 0.9958, 0.0855], ["Si", 0.2551, 0.2431, 0.0838], ["Si", 0.0051, 0.4976, 0.0827], ["Si", 0.2555, 0.7412, 0.0839], ["Si", 0.5086, 0.9946, 0.0841], ["Si", 0.7477, 0.2471, 0.0858], ["Si", 0.5063, 0.498, 0.0843], ["Si", 0.7563, 0.7391, 0.0837], ["Si", 0.1328, 0.3692, 0.041], ["Si", 0.3882, 0.1211, 0.041], ["Si", 0.1298, 0.8682, 0.0429], ["Si", 0.3843, 0.6165, 0.0399], ["Si", 0.6303, 0.3721, 0.0415], ["Si", 0.8689, 0.1145, 0.0463], ["Si", 0.6319, 0.8621, 0.0419], ["Si", 0.8795, 0.6168, 0.0372], ["Si", 0.9783, 0.2542, 0.0075], ["Si", 0.2865, 0.9649, 0.0048], ["Si", 0.9908, 0.766, 0.998], ["Si", 0.2833, 0.4681, 0.9982], ["Si", 0.4948, 0.2647, 0.9974], ["Si", 0.7746, 0.9679, 0.001], ["Si", 0.4959, 0.7569, 0.9968], ["Si", 0.7769, 0.4603, 0.9954], ["Mg", 0.618, 0.0616, 0.6793], ["O", 0.6458, 0.6493, 0.8686], ["Mg", 0.9525, 0.9985, 0.7642], ["Al", 0.6537, 0.9663, 0.8226], ["O", 0.2007, 0.5809, 0.8003], ["Mg", 0.457, 0.7325, 0.896], ["O", 0.972, 0.0514, 0.8998], ["O", 0.9432, 0.8654, 0.5928], ["Al", 0.2218, 0.533, 0.5834], ["O", 0.7047, 0.1163, 0.8094], ["Mg", 0.2786, 0.2855, 0.7708], ["O", 0.3998, 0.918, 0.587], ["O", 0.438, 0.7603, 0.5286], ["O", 0.4661, 0.361, 0.6349], ["O", 0.7257, 0.827, 0.8024], ["O", 0.7076, 0.2886, 0.558], ["Al", 0.7959, 0.3926, 0.5907], ["Mg", 0.6598, 0.7886, 0.6544], ["O", 0.8974, 0.8545, 0.7327], ["Al", 0.1255, 0.3988, 0.8754], ["O", 0.5444, 0.4071, 0.7118], ["O", 0.626, 0.5187, 0.793], ["O", 0.1832, 0.8415, 0.5535], ["Mg", 0.0714, 0.0365, 0.8472], ["Mg", 0.3442, 0.3564, 0.5015], ["O", 0.0709, 0.9258, 0.8032], ["O", 0.4757, 0.1608, 0.8817], ["O", 0.3227, 0.4383, 0.5535], ["Mg", 0.5866, 0.6849, 0.5016], ["Mg", 0.7131, 0.6506, 0.5817], ["Mg", 0.1514, 0.1234, 0.9268], ["O", 0.0757, 0.032, 0.4594], ["Mg", 0.051, 0.385, 0.6401], ["O", 0.2413, 0.0249, 0.8764], ["O", 0.7182, 0.2166, 0.6675], ["Mg", 0.6496, 0.1417, 0.5937], ["Al", 0.2694, 0.0433, 0.7012], ["O", 0.8813, 0.3523, 0.9843], ["Al", 0.2673, 0.6051, 0.7505], ["O", 0.6936, 0.8097, 0.5452], ["O", 0.335, 0.0241, 0.5104], ["Al", 0.3122, 0.5115, 0.8304], ["O", 0.0173, 0.4079, 0.8356], ["Al", 0.3322, 0.8827, 0.5366], ["O", 0.9934, 0.5214, 0.4758], ["O", 0.0698, 0.0699, 0.5527], ["O", 0.5518, 0.7151, 0.9515], ["O", 0.5504, 0.5283, 0.4677], ["O", 0.7974, 0.2383, 0.8961], ["Mg", 0.6071, 0.4, 0.5186], ["O", 0.3731, 0.3897, 0.4372], ["O", 0.9409, 0.1555, 0.825], ["Al", 0.0362, 0.9101, 0.5509], ["O", 0.8857, 0.8706, 0.9828], ["O", 0.4299, 0.6383, 0.7509], ["O", 0.2853, 0.2051, 0.7127], ["O", 0.39, 0.8643, 0.9875], ["Mg", 0.1823, 0.8832, 0.7601], ["O", 0.5564, 0.742, 0.6075], ["O", 0.2839, 0.3748, 0.8602], ["O", 0.2465, 0.4922, 0.7128], ["O", 0.7268, 0.2876, 0.4725], ["Mg", 0.0714, 0.6817, 0.505], ["Mg", 0.338, 0.3714, 0.681], ["O", 0.3827, 0.3605, 0.9843], ["Mg", 0.1722, 0.1043, 0.5025], ["Al", 0.3508, 0.3346, 0.5965], ["Mg", 0.7304, 0.2048, 0.7575], ["O", 0.4515, 0.9267, 0.8976], ["O", 0.5128, 0.1144, 0.6356], ["Al", 0.4567, 0.6594, 0.5738], ["Al", 0.1688, 0.6458, 0.9269], ["O", 0.5388, 0.0478, 0.4619], ["O", 0.8878, 0.0109, 0.6631], ["O", 0.2247, 0.4142, 0.6247], ["Al", 0.2983, 0.9158, 0.9154], ["O", 0.1916, 0.7313, 0.7311], ["Al", 0.9402, 0.2044, 0.9191], ["Mg", 0.0816, 0.195, 0.7204], ["O", 0.5699, 0.2225, 0.9564], ["O", 0.5694, 0.5622, 0.5507], ["O", 0.8885, 0.1457, 0.7353], ["Mg", 0.9729, 0.6902, 0.6151], ["Al", 0.7882, 0.1909, 0.5128], ["Al", 0.5776, 0.891, 0.5775], ["O", 0.081, 0.2751, 0.9046], ["Mg", 0.1341, 0.6277, 0.6837], ["Mg", 0.8453, 0.9268, 0.9161], ["O", 0.9536, 0.8235, 0.5127], ["O", 0.7215, 0.7685, 0.468], ["O", 0.3983, 0.4199, 0.7913], ["Al", 0.7637, 0.7792, 0.7442], ["O", 0.9358, 0.2588, 0.5184], ["Al", 0.7973, 0.8751, 0.5072], ["Mg", 0.4581, 0.0754, 0.7682], ["O", 0.7203, 0.4904, 0.949], ["Al", 0.7867, 0.5197, 0.7788], ["O", 0.8226, 0.5221, 0.5598], ["O", 0.9959, 0.544, 0.6579], ["Al", 0.8712, 0.1638, 0.6802], ["Mg", 0.4659, 0.8093, 0.7379], ["Mg", 0.0379, 0.5855, 0.8282], ["Al", 0.9706, 0.2989, 0.7989], ["Al", 0.8399, 0.9686, 0.6137], ["Mg", 0.5842, 0.0601, 0.9195], ["Al", 0.9667, 0.1868, 0.567], ["O", 0.3147, 0.6546, 0.6002], ["O", 0.2006, 0.7192, 0.4653], ["O", 0.7213, 0.0059, 0.9559], ["O", 0.2403, 0.0049, 0.9576], ["O", 0.014, 0.1672, 0.968], ["Al", 0.4008, 0.0423, 0.8538], ["Mg", 0.9673, 0.4449, 0.5332], ["Al", 0.3778, 0.0634, 0.6133], ["O", 0.2749, 0.7597, 0.9118], ["Mg", 0.7125, 0.6592, 0.926], ["O", 0.6302, 0.8227, 0.714], ["Mg", 0.0096, 0.8913, 0.6846], ["O", 0.8632, 0.6156, 0.8161], ["Mg", 0.2461, 0.8277, 0.6173], ["O", 0.7931, 0.0346, 0.5024], ["O", 0.5536, 0.3864, 0.8663], ["O", 0.8333, 0.7636, 0.8938], ["Al", 0.4276, 0.2868, 0.8508], ["O", 0.3529, 0.9523, 0.7389], ["O", 0.5713, 0.0384, 0.5509], ["O", 0.3715, 0.1739, 0.8119], ["O", 0.1242, 0.5615, 0.883], ["O", 0.1051, 0.2756, 0.7717], ["O", 0.7204, 0.9957, 0.8733], ["O", 0.4862, 0.2632, 0.5125], ["O", 0.8843, 0.8863, 0.429], ["O", 0.6792, 0.9445, 0.622], ["O", 0.4209, 0.6055, 0.8528], ["O", 0.9539, 0.3347, 0.592], ["Mg", 0.6528, 0.337, 0.9163], ["O", 0.0853, 0.5749, 0.5588], ["Al", 0.5061, 0.4939, 0.7554], ["O", 0.7817, 0.6143, 0.7338], ["O", 0.1032, 0.7729, 0.6493], ["O", 0.7243, 0.4395, 0.6386], ["Al", 0.4819, 0.102, 0.5106], ["O", 0.4939, 0.9597, 0.8158], ["O", 0.3154, 0.1854, 0.5857], ["Al", 0.6082, 0.3486, 0.6637], ["O", 0.2808, 0.9915, 0.6508], ["O", 0.5906, 0.1162, 0.7345], ["Al", 0.5636, 0.5328, 0.8441], ["O", 0.0037, 0.2468, 0.6708], ["O", 0.7982, 0.6961, 0.6362], ["O", 0.2357, 0.53, 0.9563], ["Mg", 0.8245, 0.5594, 0.6741], ["Al", 0.8023, 0.1319, 0.8531], ["O", 0.3782, 0.8719, 0.435], ["O", 0.8318, 0.3649, 0.7768], ["O", 0.0526, 0.7151, 0.9562], ["O", 0.1156, 0.0101, 0.719], ["O", 0.8368, 0.1078, 0.5864], ["Al", 0.7768, 0.7237, 0.8447], ["O", 0.2238, 0.2536, 0.4722]]}, "structure_after_r2scan": {"lattice_angstrom": [[10.88, 0.0, 0.0], [0.0, 10.88, 0.0], [0.0, 0.0, 32.099]], "sites_fractional": [["Si", 0.9916, 0.9835, 0.4226], ["Si", 0.2629, 0.2781, 0.4259], ["Si", 0.9538, 0.4685, 0.4307], ["Si", 0.2615, 0.7692, 0.4276], ["Si", 0.4728, 0.9776, 0.424], ["Si", 0.7879, 0.3057, 0.4267], ["Si", 0.484, 0.4817, 0.4236], ["Si", 0.7713, 0.784, 0.4205], ["Si", 0.1136, 0.3824, 0.3855], ["Si", 0.3679, 0.1273, 0.3835], ["Si", 0.1283, 0.8716, 0.3787], ["Si", 0.3721, 0.627, 0.3823], ["Si", 0.6277, 0.3743, 0.3807], ["Si", 0.8739, 0.1368, 0.3846], ["Si", 0.62, 0.8815, 0.3798], ["Si", 0.8724, 0.6217, 0.3842], ["Si", 0.0016, 0.2515, 0.3403], ["Si", 0.2498, 0.0024, 0.3389], ["Si", 0.9989, 0.7449, 0.3401], ["Si", 0.2455, 0.5005, 0.3412], ["Si", 0.4995, 0.2465, 0.3405], ["Si", 0.7515, 0.0073, 0.3407], ["Si", 0.4997, 0.7485, 0.3394], ["Si", 0.749, 0.5025, 0.3391], ["Si", 0.125, 0.125, 0.2966], ["Si", 0.375, 0.375, 0.2966], ["Si", 0.125, 0.625, 0.2966], ["Si", 0.375, 0.875, 0.2966], ["Si", 0.625, 0.125, 0.2966], ["Si", 0.875, 0.375, 0.2966], ["Si", 0.625, 0.625, 0.2966], ["Si", 0.875, 0.875, 0.2966], ["Si", 0.0, 0.0, 0.2542], ["Si", 0.25, 0.25, 0.2542], ["Si", 0.0, 0.5, 0.2542], ["Si", 0.25, 0.75, 0.2542], ["Si", 0.5, 0.0, 0.2542], ["Si", 0.75, 0.25, 0.2542], ["Si", 0.5, 0.5, 0.2542], ["Si", 0.75, 0.75, 0.2542], ["Si", 0.125, 0.375, 0.2118], ["Si", 0.375, 0.125, 0.2118], ["Si", 0.125, 0.875, 0.2118], ["Si", 0.375, 0.625, 0.2118], ["Si", 0.625, 0.375, 0.2118], ["Si", 0.875, 0.125, 0.2118], ["Si", 0.625, 0.875, 0.2118], ["Si", 0.875, 0.625, 0.2118], ["Si", 0.0, 0.25, 0.1695], ["Si", 0.25, 0.0, 0.1695], ["Si", 0.0, 0.75, 0.1695], ["Si", 0.25, 0.5, 0.1695], ["Si", 0.5, 0.25, 0.1695], ["Si", 0.75, 0.0, 0.1695], ["Si", 0.5, 0.75, 0.1695], ["Si", 0.75, 0.5, 0.1695], ["Si", 0.125, 0.125, 0.1271], ["Si", 0.375, 0.375, 0.1271], ["Si", 0.125, 0.625, 0.1271], ["Si", 0.375, 0.875, 0.1271], ["Si", 0.625, 0.125, 0.1271], ["Si", 0.875, 0.375, 0.1271], ["Si", 0.625, 0.625, 0.1271], ["Si", 0.875, 0.875, 0.1271], ["Si", 0.0006, 0.0003, 0.0852], ["Si", 0.2509, 0.2474, 0.0841], ["Si", 0.0019, 0.5003, 0.083], ["Si", 0.2529, 0.7448, 0.0841], ["Si", 0.5051, 0.998, 0.0842], ["Si", 0.7462, 0.249, 0.0856], ["Si", 0.502, 0.5021, 0.0851], ["Si", 0.7525, 0.7454, 0.084], ["Si", 0.1283, 0.3728, 0.0407], ["Si", 0.3831, 0.1261, 0.0418], ["Si", 0.1255, 0.8725, 0.0435], ["Si", 0.3819, 0.6222, 0.0403], ["Si", 0.6265, 0.3785, 0.0432], ["Si", 0.865, 0.1186, 0.0443], ["Si", 0.6295, 0.8699, 0.0415], ["Si", 0.8757, 0.6247, 0.0387], ["Si", 0.9695, 0.2649, 0.0062], ["Si", 0.28, 0.971, 0.0055], ["Si", 0.9861, 0.7717, 0.9988], ["Si", 0.279, 0.475, 0.9993], ["Si", 0.49, 0.2724, 0.0001], ["Si", 0.7698, 0.973, 0.9979], ["Si", 0.4923, 0.7647, 0.9972], ["Si", 0.7677, 0.4751, 0.9974], ["Mg", 0.6341, 0.0155, 0.6897], ["O", 0.6376, 0.6653, 0.8675], ["Mg", 0.943, 0.9741, 0.76], ["Al", 0.6352, 0.9918, 0.8069], ["O", 0.1952, 0.6094, 0.8018], ["Mg", 0.4547, 0.7509, 0.8958], ["O", 0.9737, 0.054, 0.9005], ["O", 0.9523, 0.8665, 0.6054], ["Al", 0.2063, 0.513, 0.5863], ["O", 0.664, 0.1642, 0.8082], ["Mg", 0.2685, 0.3026, 0.7736], ["O", 0.3963, 0.9015, 0.5913], ["O", 0.4356, 0.7587, 0.5302], ["O", 0.4546, 0.3427, 0.6397], ["O", 0.7123, 0.8334, 0.7948], ["O", 0.7002, 0.2543, 0.5574], ["Al", 0.783, 0.3612, 0.5904], ["Mg", 0.6557, 0.7634, 0.6492], ["O", 0.9011, 0.83, 0.7284], ["Al", 0.1176, 0.4119, 0.8753], ["O", 0.5215, 0.4093, 0.7147], ["O", 0.617, 0.5282, 0.7932], ["O", 0.1785, 0.8297, 0.5566], ["Mg", 0.0563, 0.0526, 0.8454], ["Mg", 0.3421, 0.3464, 0.5037], ["O", 0.055, 0.9307, 0.8042], ["O", 0.4628, 0.1779, 0.885], ["O", 0.2977, 0.4083, 0.5571], ["Mg", 0.5805, 0.6773, 0.4998], ["Mg", 0.7004, 0.6225, 0.5779], ["Mg", 0.1365, 0.1265, 0.9263], ["O", 0.0665, 0.0253, 0.4613], ["Mg", 0.0369, 0.3624, 0.6429], ["O", 0.2323, 0.0335, 0.8764], ["O", 0.6956, 0.2219, 0.6964], ["Mg", 0.6456, 0.1053, 0.5929], ["Al", 0.2611, 0.0333, 0.7053], ["O", 0.8737, 0.3704, 0.9885], ["Al", 0.2611, 0.6231, 0.7512], ["O", 0.6856, 0.7816, 0.5426], ["O", 0.3254, 0.0167, 0.5128], ["Al", 0.3016, 0.532, 0.8322], ["O", 0.013, 0.4278, 0.8345], ["Al", 0.3261, 0.8785, 0.5404], ["O", 0.9886, 0.5144, 0.4776], ["O", 0.0657, 0.0598, 0.5557], ["O", 0.5483, 0.7277, 0.9516], ["O", 0.5517, 0.5283, 0.4647], ["O", 0.7782, 0.2426, 0.8977], ["Mg", 0.6119, 0.3853, 0.5198], ["O", 0.3708, 0.3857, 0.4383], ["O", 0.9194, 0.1809, 0.8311], ["Al", 0.0325, 0.9008, 0.5587], ["O", 0.8802, 0.8739, 0.9843], ["O", 0.423, 0.6593, 0.7509], ["O", 0.2866, 0.1946, 0.7188], ["O", 0.3847, 0.871, 0.99], ["Mg", 0.1771, 0.8768, 0.7659], ["O", 0.5479, 0.7152, 0.6051], ["O", 0.2762, 0.3926, 0.8612], ["O", 0.2443, 0.4929, 0.7187], ["O", 0.7263, 0.2784, 0.4722], ["Mg", 0.069, 0.6762, 0.5091], ["Mg", 0.3347, 0.3719, 0.686], ["O", 0.3795, 0.368, 0.9861], ["Mg", 0.1636, 0.0968, 0.5039], ["Al", 0.338, 0.3149, 0.6019], ["Mg", 0.7324, 0.2301, 0.7581], ["O", 0.4431, 0.9435, 0.9018], ["O", 0.5309, 0.0872, 0.6439], ["Al", 0.4452, 0.6409, 0.5715], ["Al", 0.166, 0.6543, 0.9281], ["O", 0.5336, 0.0403, 0.4633], ["O", 0.8178, 0.0088, 0.6728], ["O", 0.2128, 0.4002, 0.6301], ["Al", 0.2876, 0.926, 0.9156], ["O", 0.1637, 0.7332, 0.7297], ["Al", 0.9308, 0.2086, 0.9129], ["Mg", 0.0681, 0.1818, 0.7259], ["O", 0.5658, 0.2304, 0.9592], ["O", 0.549, 0.5418, 0.5469], ["O", 0.8832, 0.1353, 0.7437], ["Mg", 0.9698, 0.6692, 0.6165], ["Al", 0.7823, 0.1765, 0.5118], ["Al", 0.5684, 0.863, 0.5741], ["O", 0.073, 0.2803, 0.9003], ["Mg", 0.1253, 0.5981, 0.6861], ["Mg", 0.8327, 0.9422, 0.9068], ["O", 0.9467, 0.8124, 0.5214], ["O", 0.7217, 0.7609, 0.4674], ["O", 0.3869, 0.4407, 0.7932], ["Al", 0.7583, 0.7716, 0.7392], ["O", 0.9297, 0.2418, 0.5197], ["Al", 0.7926, 0.8595, 0.5095], ["Mg", 0.431, 0.0824, 0.7706], ["O", 0.7129, 0.5046, 0.9507], ["Al", 0.7771, 0.5285, 0.7784], ["O", 0.7913, 0.4824, 0.5544], ["O", 0.9843, 0.5208, 0.6614], ["Al", 0.8496, 0.1572, 0.6896], ["Mg", 0.4879, 0.8385, 0.745], ["Mg", 0.028, 0.6062, 0.8294], ["Al", 0.9641, 0.3118, 0.8013], ["Al", 0.8317, 0.9591, 0.6212], ["Mg", 0.5697, 0.0744, 0.922], ["Al", 0.9585, 0.1724, 0.5691], ["O", 0.3066, 0.6327, 0.598], ["O", 0.1958, 0.7156, 0.4674], ["O", 0.7162, 0.0068, 0.9521], ["O", 0.2306, 0.0124, 0.9588], ["O", 0.9979, 0.1856, 0.9647], ["Al", 0.3929, 0.0568, 0.8569], ["Mg", 0.9549, 0.4305, 0.5335], ["Al", 0.3891, 0.0427, 0.6214], ["O", 0.2711, 0.7692, 0.9136], ["Mg", 0.7101, 0.6726, 0.9244], ["O", 0.6324, 0.8156, 0.7062], ["Mg", 0.0403, 0.8467, 0.6895], ["O", 0.8521, 0.6302, 0.8137], ["Mg", 0.2505, 0.8052, 0.6193], ["O", 0.7879, 0.0191, 0.5063], ["O", 0.5445, 0.4027, 0.8684], ["O", 0.8279, 0.775, 0.8897], ["Al", 0.4188, 0.3029, 0.853], ["O", 0.3366, 0.947, 0.745], ["O", 0.5584, 0.0146, 0.5503], ["O", 0.3634, 0.1924, 0.814], ["O", 0.118, 0.574, 0.8839], ["O", 0.0972, 0.2713, 0.7754], ["O", 0.7186, 0.005, 0.8604], ["O", 0.4832, 0.252, 0.5133], ["O", 0.8837, 0.8806, 0.4291], ["O", 0.6785, 0.9132, 0.6144], ["O", 0.4136, 0.6222, 0.8541], ["O", 0.9459, 0.3219, 0.5929], ["Mg", 0.6418, 0.351, 0.9187], ["O", 0.0677, 0.5618, 0.5629], ["Al", 0.493, 0.5102, 0.7564], ["O", 0.7667, 0.6065, 0.7305], ["O", 0.1114, 0.7356, 0.6482], ["O", 0.7154, 0.3983, 0.6395], ["Al", 0.4735, 0.0912, 0.5118], ["O", 0.4761, 0.9709, 0.8197], ["O", 0.3215, 0.1621, 0.5943], ["Al", 0.5927, 0.3317, 0.67], ["O", 0.2861, 0.9713, 0.6569], ["O", 0.5874, 0.0136, 0.7505], ["Al", 0.554, 0.5469, 0.8444], ["O", 0.9849, 0.2284, 0.6755], ["O", 0.7904, 0.6611, 0.6309], ["O", 0.2308, 0.5364, 0.9574], ["Mg", 0.8117, 0.5347, 0.6731], ["Al", 0.7686, 0.1574, 0.8493], ["O", 0.3743, 0.8671, 0.4358], ["O", 0.8313, 0.3775, 0.776], ["O", 0.0478, 0.7202, 0.9573], ["O", 0.1052, 0.9993, 0.7198], ["O", 0.8369, 0.0988, 0.595], ["Al", 0.7629, 0.742, 0.8408], ["O", 0.2214, 0.2454, 0.473]]}, "definitions": "The barrier for holes is the channel's valence edge less the insulator's, and that for electrons is the insulator's conduction edge less the channel's. By our own rule, the glass's valence edge passes over one filled level for every 20 anions, which in oxides usually puts it 0.2 to 0.7 eV under the highest, and with nitrogen can put it further. Its conduction edge passes over up to as many empty levels that are spread over fewer than ten atoms.", "run_times": ["r²SCAN and HSE06 on the channel's crystal in our DFT code (8 atoms): 26 s on 16 vCPUs (Intel Xeon).", "melt, quench and vibrations of the glass with PET-MAD, 6 runs (126 atoms): 1,269 to 2,663 s each on 4 vCPUs (AMD EPYC, Intel Xeon).", "r²SCAN relaxation of the glass in our DFT code, 6 runs (126 atoms): 90 to 244 s each on 16 vCPUs (AMD EPYC, Intel Xeon).", "levels of the glass in our DFT code, once with HSE06 and twice with dielectric-dependent PBE0, 6 runs (126 atoms): 185 to 324 s each on 16 vCPUs (AMD EPYC).", "melt and quench of the insulator on the channel with PET-MAD, 10 runs (248 atoms): 1,133 to 1,748 s each on 16 vCPUs (AMD EPYC).", "r²SCAN relaxation of the stack in our DFT code, 10 runs (248 atoms): 90 to 216 s each on 16 vCPUs (AMD EPYC, Intel Xeon)."]}